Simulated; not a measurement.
{"formula": "Mg3(PO4)2·22H2O", "space_group": "P-1", "property": "Bader charges", "method": {"name": "r²SCAN+rVV10, with Bader's analysis of the density", "program": "our DFT code", "known_error": "In our tests on over 100 crystals, our DFT code's and VASP's mean charges of an element differed by 0.01 e in the median, and by about 0.3 e at most, in perchlorates, where our DFT code's match a calculation with all the electrons."}, "notes": ["Sites are numbered by element in the order of the structure's list, and are given only where an element's atoms differ by 0.05 e or more.", "A Bader charge is not an oxidation state: in a salt it's usually smaller, and in an alloy it also counts how the atoms share the space.", "Our own script averages the atoms' charges, and gives any maximum of the density on a bond between two like atoms of a non-metal or metalloid to those atoms.", "The remaining notes are on the crystal's structure and ground state.", "In a crystal of molecules, the gap in r²SCAN+rVV10 was typically 35 to 45% narrower than by G₀W₀ in our tests."], "structure": {"cell": {"a": 6.865, "b": 6.853, "c": 15.816, "alpha": 87.81, "beta": 99.05, "gamma": 119.83}, "sites": [["Mg", "1a", 0, 0, 0], ["Mg", "2i", 0.2325, 0.3157, 0.3493], ["H", "2i", 0.0072, 0.7755, 0.5212], ["H", "2i", 0.0077, 0.8151, 0.3784], ["H", "2i", 0.0837, 0.0483, 0.7404], ["H", "2i", 0.0973, 0.6673, 0.7726], ["H", "2i", 0.1399, 0.5572, 0.2273], ["H", "2i", 0.1361, 0.9287, 0.2554], ["H", "2i", 0.1402, 0.2718, 0.151], ["H", "2i", 0.1966, 0.4191, 0.6149], ["H", "2i", 0.191, 0.8854, 0.607], ["H", "2i", 0.1661, 0.7916, 0.1073], ["H", "2i", 0.1787, 0.7336, 0.0119], ["H", "2i", 0.1793, 0.6186, 0.413], ["H", "2i", 0.1981, 0.4857, 0.9495], ["H", "2i", 0.3086, 0.15, 0.8836], ["H", "2i", 0.3236, 0.208, 0.14], ["H", "2i", 0.3336, 0.7014, 0.8971], ["H", "2i", 0.4333, 0.2504, 0.9773], ["H", "2i", 0.4305, 0.384, 0.7382], ["H", "2i", 0.4363, 0.6194, 0.7398], ["H", "2i", 0.4156, 0.7659, 0.3818], ["H", "2i", 0.5108, 0.2776, 0.4885], ["H", "2i", 0.4724, 0.1331, 0.4046], ["P", "2i", 0.4821, 0.026, 0.7581], ["O", "2i", 0.0274, 0.8082, 0.5827], ["O", "2i", 0.0423, 0.3179, 0.5864], ["O", "2i", 0.0685, 0.3924, 0.2375], ["O", "2i", 0.0724, -0.0038, 0.2897], ["O", "2i", 0.0911, 0.769, 0.0465], ["O", "2i", 0.1918, 0.2131, 0.1093], ["O", "2i", 0.2829, 0.1668, 0.9419], ["O", "2i", 0.2613, 0.8226, 0.2087], ["O", "2i", 0.3088, 0.6468, 0.9551], ["O", "2i", 0.3484, 0.1349, 0.7827], ["O", "2i", 0.3228, 0.6208, 0.4099], ["O", "2i", 0.3976, 0.7915, 0.7967], ["O", "2i", 0.4498, 1.0001, 0.6595], ["O", "2i", 0.4061, 0.2022, 0.4356], ["O", "2i", 0.4705, 0.5234, 0.7061]], "relaxed_in": "r²SCAN+rVV10", "starting_structure": "a measured one from the Crystallography Open Database"}, "values": {"mean_charges_e": {"Mg": 1.78, "H": 0.64, "P": 3.86, "O": -1.37}, "charges_of_unlike_sites_e": {"O1": -1.34, "O2": -1.24, "O3": -1.33, "O4": -1.34, "O5": -1.34, "O6": -1.28, "O7": -1.34, "O8": -1.53, "O9": -1.26, "O10": -1.54, "O11": -1.33, "O12": -1.54, "O13": -1.53, "O14": -1.32, "O15": -1.34}, "mean_basin_volumes_Å3": {"Mg": 4.6, "H": 1.7, "P": 2.8, "O": 17.7}}, "ground_state": {"method": "r²SCAN+rVV10", "program": "our DFT code", "energy_above_hull_meV_per_atom": 2, "magnetic_order": "none"}, "run_times": {"this_property": ["Our DFT code, r²SCAN+rVV10 single point with Bader charges (79 atoms, 72 k-points): 63 s on 16 vCPUs (Intel Xeon)."]}}